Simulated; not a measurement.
{"formula": "YCo6Ge6", "space_group": "Immm", "property": "orbital make-up of the electronic states", "method": {"name": "r²SCAN, with Löwdin's projections of the states", "program": "our DFT code", "known_error": "In our tests on 61 crystals, our DFT code and VASP agreed within 0.05 eV on a centre and 1 point on a share nine times in ten, but another choice of orbitals often changes a share by 10 to 60% of itself, and typically moves a centre by 0.1 eV, or by 0.3 for an early metal's d and 0.7 for a metal's p."}, "notes": ["Our DFT code projects the states on free atoms' orbitals, made orthogonal by Löwdin's method, and our own script averages over energy, so counts and shares are approximate.", "A shell's centre is the mean energy of the middle 80% of its filled states, over all its element's atoms, and its marks are the means around their 10% and 90% points. Its count includes its share of the bonds, so a formally empty shell has one too.", "Energies are from the Fermi level, and states are counted down to −12 eV, or −17 for Y 4d, Ge 4s and Ge 4p. A shell may have gaps between its marks, so its centre is a mean and needn't be a level. Weight in a distant band can pull a mark far out, and the centre too.", "Densities of states are of both spins, and are converged to about 5%, except beside narrow peaks and in dips. Those at the Fermi level are averaged over about 0.1 eV, so beside a steep edge they take in its tail.", "The rest of the states lies in shells that aren't named, such as most elements' outer s, or in no orbital, as between the atoms. Most metals' empty p shells aren't projected on, so their neighbours' counts and shares take in part of that weight.", "The d shell of Y is wide enough to take in part of the neighbours' states, so its weight in the filled states and at the Fermi level can be too high.", "The remaining notes are on the crystal's structure and ground state.", "r²SCAN puts the magnetic metals Cr, Fe and Co too low in energy beside many of their compounds, so one that has been made can seem unstable, most of all where that element is among its competing phases.", "r²SCAN can give a metal moments that are too large, or that the real one lacks, and can choose the wrong order."], "values": {"filled_shells": {"Y 4d": {"electrons_per_atom": 2.5, "centre_eV": -3.88, "lower_mark_eV": -9.3, "upper_mark_eV": -1.1}, "Co 3d": {"electrons_per_atom": 8.0, "centre_eV": -1.96, "lower_mark_eV": -4.0, "upper_mark_eV": -0.6}, "Ge 4s": {"electrons_per_atom": 1.4, "centre_eV": -9.33, "lower_mark_eV": -12.1, "upper_mark_eV": -4.6}, "Ge 4p": {"electrons_per_atom": 2.9, "centre_eV": -4.18, "lower_mark_eV": -8.4, "upper_mark_eV": -1.5}}, "states_at_the_fermi_level_per_eV_per_atom": 0.2, "mean_states_per_eV_per_atom_in_ranges_from_the_fermi_level": {"−1.5 to 0 eV": 1.16, "−0.3 to 0 eV": 0.39, "0 to 0.3 eV": 0.28, "0 to 1.5 eV": 0.53}, "shares_at_the_fermi_level_percent": {"Co 3d": 70, "Ge 4p": 19, "Y 4d": 6, "Ge 4s": 1, "the rest": 4}, "states_at_the_fermi_level_per_eV_per_atom_of_its_element": {"Y 4d": 0.16, "Co 3d": 0.31, "Ge 4s": 0.006, "Ge 4p": 0.086}}, "structure": {"cell": {"a": 5.083, "b": 7.8, "c": 8.752}, "sites": [["Y", "2a", 0, 0, 0], ["Co", "4h", 0, 0.247, 0.5], ["Co", "8k", 0.25, 0.25, 0.25], ["Ge", "4g", 0, 0.3456, 0], ["Ge", "4i", 0, 0, 0.3365], ["Ge", "4j", 0.5, 0, 0.1696]], "relaxed_in": "r²SCAN", "starting_structure": "a calculated one from the Alexandria database"}, "ground_state": {"method": "r²SCAN", "program": "our DFT code", "energy_above_hull_meV_per_atom": 78, "magnetic_order": "antiferromagnetic"}, "notes_on_the_results": {"notes": ["Within 1.5 eV of the Fermi level the density of states, per eV and atom and averaged over about 0.1 eV, is highest (1.83) at −0.95 eV. It stays above half of that from −1.43 to −0.43 eV. Within 1.5 eV of the Fermi level it is lowest (0.20) at the Fermi level."]}, "run_times": {"this_property": ["Our DFT code, r²SCAN single point with density of states (26 atoms, 140 k-points, 936-point k-mesh for the density of states, spin-polarised): 3.0 min on 16 vCPUs (Intel Xeon)."]}}